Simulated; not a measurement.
{"subject": "BAs with Mg on 3.12% of the B sites (1.1×10²¹ cm⁻³)", "series": ["Dopants on 3.12% of the B sites of BAs (1.1×10²¹ cm⁻³)", "Mg on B in BAs"], "host": {"name": "BAs", "space_group": "F-43m", "conventional_vectors_ang": {"a": [4.784, 0.0, 0.0], "b": [0.0, 4.784, 0.0], "c": [0.0, 0.0, 4.784]}, "about": "Its lattice was relaxed beforehand in our DFT code, with r²SCAN.", "conduction_edge_at": "0.80 of the way from Γ to X", "valence_edge_at": "Γ"}, "cell": {"about": "One neutral dopant in a periodic cell with the undoped lattice, so the dopants form an ordered array, all of them substitutional, with no pairs, clusters or compensating defects. It doesn't show whether so much can be dissolved, or how much of it would be active in a real sample. In particular, one neutral dopant can't form a negative DX centre by taking another's electron.", "formula": "B31As32Mg", "nearest_dopants_apart_ang": 9.6, "vectors_ang": [[9.569, 0.0, 0.0], [0.0, 9.569, 0.0], [0.0, 0.0, 9.569]]}, "structure": {"method": "r²SCAN in VASP 6.6.1 (our patched build), on a k-mesh of 3×3×3, through Γ, with our own optimiser. PBEsol first relaxed 6 starts with no symmetry in a cell of 64 atoms: the dopant on its site, with its neighbours moved out or in, with a bond broken in either of two ways, and shaken. r²SCAN then relaxed the lowest few there, each with the symmetry that it nearly had, and the best once more with no symmetry and a bond stretched. A form with less symmetry is taken only if it's lower by about 0.03 eV. In r²SCAN, a dopant whose valence differs from the replaced atom's began with a moment, and unless one is given lost it, or was lower without it. A hybrid's own relaxation, which wasn't run, might trap a carrier that this leaves free.", "site": "B site, beside 4 As", "point_group": "-43m", "keeps_the_site's_symmetry": true, "dopant's_move_ang": 0.0, "bonds_ang": ["As 2.343", "As 2.343", "As 2.343", "As 2.343"], "the_replaced_atom's_bonds_ang": ["As 2.072", "As 2.072", "As 2.072", "As 2.072"], "atoms_near_the_dopant_ang": ["Mg 0.000 0.000 0.000", "As -1.353 1.353 -1.353", "As -1.353 -1.353 1.353", "As 1.353 1.353 1.353", "As 1.353 -1.353 -1.353", "B 0.011 2.435 2.435", "B -0.011 2.435 -2.435", "B -0.011 -2.435 2.435", "B 0.011 -2.435 -2.435", "B 2.435 0.011 2.435", "B 2.435 -0.011 -2.435", "B 2.435 2.435 0.011", "B 2.435 -2.435 -0.011", "B -2.435 -0.011 2.435", "B -2.435 0.011 -2.435", "B -2.435 2.435 -0.011", "B -2.435 -2.435 0.011", "As -1.194 1.194 3.588", "As -1.194 3.588 1.194", "As -1.194 -3.588 -1.194", "As -1.194 -1.194 -3.588", "As 1.194 1.194 -3.588", "As 1.194 3.588 -1.194", "As 1.194 -3.588 1.194", "As 1.194 -1.194 3.588", "As 3.588 1.194 -1.194", "As 3.588 -1.194 1.194", "As -3.588 1.194 1.194", "As -3.588 -1.194 -1.194"]}, "lattice_strain": {"method": "r²SCAN in VASP 6.6.1 (our patched build): the doped cell's stress, less the undoped cell's and corrected for the plane waves' cutoff and the forces left on its atoms, over the host's stiffness. This is the strain that would free the cell, to first order, averaged over the dopant's orientations. It includes the free carriers' own effect. The bands below are at the undoped lattice, and the gap's further change is the undoped host's under this strain, in r²SCAN.", "known_error": "Against measured lattices, for 17 dopants in Si, Ge, diamond, GaAs, GaSb and two oxides, the median error in the strain over the dopants' density was 0.25 Å³, or 9%, with every sign right, which passed our check. In those oxides, Nb's in SrTiO₃ was 1% too large, and Sn's in In₂O₃ 37% too small. It has no layered host.", "mean_linear_strain_percent": 0.758, "linear_strain_over_the_dopants'_density_ang3": 6.64, "gap's_further_change_eV": 0.024}, "bands": {"method": "Each method is a self-consistent run in VASP 6.6.1 (our patched build) on the structure above, with a Gaussian smearing of 0.08 eV and no spin–orbit coupling. Our own script unfolds its orbitals by projecting them on the host's Bloch states. A doped cell's band edge is where most of the weight of the host's edge state has gone, so the dopant's own states may lie in the gap beyond it. Where the dopant splits degenerate states, an edge or valley is the mean of those that fold onto one k-point of the cell. Changes are from the same cell with no dopant, and an edge's own shift is against the mean potential at the cores of the host's atoms beyond the dopant's neighbours. A share on an atom is that of the weight within all the atoms' spheres. Carriers count as free where over half of their orbital (or 35%, if that gives a whole number of them) lies on the host's few states nearest the edge, or nearly all on its nearest dozen, and the edge itself holds some. Two filled orbitals that share one such state evenly count as one. The plane waves reach 330 eV, with the PAW files As_GW, B_GW and Mg_GW. The undoped host's Fermi surface for that many carriers comes from fine k-meshes of its primitive cell, in the same method, at 0 K, and gives the rigid bands' values. The unfolded band's shift and slope at 4 pairs of k-points then give the values with the dopant, and those with the same carriers in a uniform background in its place. Those points lie away from the array's Bragg planes, on HSE06's surface for the nearest of 0.5, 1, 2 or 3 carriers in the cell. An ordered array also slows an orbital just by mixing in the host's states that it folds nearby, as a random alloy wouldn't. So the slope is divided by that which the same mixture of up to 14 of the nearest would have in the rigid bands. The Fermi level and the edges keep the array's repulsion between those states, except among nearly level ones, whose mean is taken. The optical mass is ne²/ε₀ωp², with ωp unscreened, so a measured plasma edge lies lower by about √ε∞. It has no enhancement by phonons. None of these functionals has the carriers' dynamical screening, which narrows a real doped crystal's gap, and only the hybrid has part of their exchange. The array folds host states near the valence edge onto each other, and the dopant's self-consistent potential mixes them. The scattering potential is the root-mean-square matrix element between those that first become nearly level, about 0.48 eV from the edge and 0.66 Å⁻¹ apart, times the cell's volume. Where a second band is nearly level at the same wavevector, the mean includes the element with it too, which may be zero by symmetry. In the Born approximation the rate of scattering between them goes as its square. It isn't a mobility, and says nothing of scattering between other states. It's left out where the dopant mixes them strongly with further levels.", "known_error": "The masses missed our check against measured plasma energies: for 10 pairs of host and dopant, HSE06's median error was 32%, and the meta-GGAs' 19 to 34%. In HSE06, Mo in In₂O₃ got no mass, and counts as a miss. P in Ge was within 1%, Sn in In₂O₃ about 10% too light, C in GaAs 45% too heavy, and Nb in SrTiO₃ 65% too light. Two labs' masses for Al in ZnO themselves differ by a factor of 1.8. The rise of the absorption edge, or of the Fermi level over the valence edge, missed our check: for 10 donors in oxides and GaN, HSE06's was always above the measured one, by a median of 0.24 eV, or 82%, and the meta-GGAs' by 0.23 to 0.29 eV. It had the right order in 39 of the 41 pairs of one lab's samples that differ by over 0.05 eV. The gap's narrowing by carriers missed our check: for Si in β-Ga₂O₃ and Zn in GaAs, HSE06 gave only about 12% of that inferred from measurements, and the meta-GGAs about 5%. In our tests on F in ZnO and Al in Si, a cutoff of 620 eV with finer grids moved the meta-GGAs' change of gap, Fermi level and mass by at most 1%. For Al in 54 atoms of Si, a finer k-mesh moved HSE06's by 3%, 1% and under 1%. The array's shape matters. For 147 dopants in two shapes of cell, scaled to one concentration, r²SCAN's change of gap differed by a median of 0.012 eV (28% of it), and for one in ten by over 0.04 eV, or more than its own size. Between two shapes of cell, for 120 donors and acceptors in r²SCAN, the dopant's effect on the Fermi level differed by a median of 0.006 eV (2% of its depth), and for one in ten by over 0.04 eV (9%). Its effect on the mass differed by under 4% of the mass for nine in ten.", "HSE06, a screened hybrid": {"k_mesh": "2×2×2, shifted off Γ", "spin": "It was run without spin.", "outcome": "Each dopant gives 1 free hole to the host's valence band, or 1.1×10²¹ cm⁻³.", "undoped_gap_eV": 1.82, "gap_change_eV": -0.219, "conduction_edge": {"shift_eV": 0.06, "weight_kept_percent": 95, "on_the_dopant_percent": 0.7}, "valence_edge": {"shift_eV": 0.279, "weight_kept_percent": 81, "on_the_dopant_percent": 1.9, "split_between": [{"shift_eV": -0.951, "weight_percent": 16}, {"shift_eV": 0.279, "weight_percent": 81}]}, "free_holes": {"with_the_dopant": {"fermi_level_below_the_valence_edge_eV": 0.31, "fermi_level_below_the_conduction_edge_eV": 1.911, "optical_mass_in_electron_masses": 0.396, "unscreened_plasma_energy_eV": 1.99}, "undoped_in_a_uniform_background": {"gap_change_eV": -0.014, "fermi_level_below_the_valence_edge_eV": 0.392, "optical_mass_in_electron_masses": 0.345, "unscreened_plasma_energy_eV": 2.13}, "undoped_with_rigid_bands": {"fermi_level_below_the_valence_edge_eV": 0.385, "optical_mass_in_electron_masses": 0.348, "unscreened_plasma_energy_eV": 2.13, "states_at_the_fermi_level_per_eV_cm3": 4.7e+21}}, "band_at_the_fermi_surface": {"slope_over_the_undoped_band's": 0.88, "at_each_pair_of_k_points": [0.88, 0.88, 0.88, 0.88], "with_only_the_seven_nearest_put_down_to_the_array": 0.78, "with_the_array's_own_slowing": 0.74, "weight_kept_percent": 64, "on_the_dopant_percent": 2.8, "mostly_in_its_shell": "p", "on_the_replaced_atom_when_undoped_percent": 1.4}, "notes": ["The mass with the dopant is rough, and may change much with the cell, since the band keeps only 64% of its weight at the sampled k-points."]}, "r²SCAN, a meta-GGA": {"k_mesh": "6×6×6, shifted off Γ", "spin": "It was run without spin.", "outcome": "Each dopant gives 1 free hole to the host's valence band, or 1.1×10²¹ cm⁻³.", "undoped_gap_eV": 1.364, "gap_change_eV": -0.178, "conduction_edge": {"shift_eV": 0.069, "weight_kept_percent": 94, "on_the_dopant_percent": 0.7}, "valence_edge": {"shift_eV": 0.247, "weight_kept_percent": 81, "on_the_dopant_percent": 1.8, "split_between": [{"shift_eV": -0.929, "weight_percent": 16}, {"shift_eV": 0.247, "weight_percent": 81}]}, "free_holes": {"with_the_dopant": {"fermi_level_below_the_valence_edge_eV": 0.31, "fermi_level_below_the_conduction_edge_eV": 1.496, "optical_mass_in_electron_masses": 0.395, "unscreened_plasma_energy_eV": 2.0}, "undoped_in_a_uniform_background": {"gap_change_eV": 0.019, "fermi_level_below_the_valence_edge_eV": 0.39, "optical_mass_in_electron_masses": 0.343, "unscreened_plasma_energy_eV": 2.14}, "undoped_with_rigid_bands": {"fermi_level_below_the_valence_edge_eV": 0.391, "optical_mass_in_electron_masses": 0.343, "unscreened_plasma_energy_eV": 2.14, "states_at_the_fermi_level_per_eV_cm3": 4.7e+21}, "rigid_bands'_change_with_spin_orbit_coupling": {"fermi_level's_depth_eV": 0.064, "optical_mass_percent": 10}}, "band_at_the_fermi_surface": {"slope_over_the_undoped_band's": 0.87, "at_each_pair_of_k_points": [0.87, 0.87, 0.86, 0.86], "with_only_the_seven_nearest_put_down_to_the_array": 0.77, "with_the_array's_own_slowing": 0.73, "weight_kept_percent": 64, "on_the_dopant_percent": 2.7, "mostly_in_its_shell": "p", "on_the_replaced_atom_when_undoped_percent": 1.4}, "notes": ["The mass with the dopant is rough, and may change much with the cell, since the band keeps only 64% of its weight at the sampled k-points."]}, "TASK, a meta-GGA made for band gaps": {"k_mesh": "6×6×6, shifted off Γ", "spin": "It was run without spin.", "outcome": "Each dopant gives 1 free hole to the host's valence band, or 1.1×10²¹ cm⁻³.", "undoped_gap_eV": 1.574, "gap_change_eV": -0.164, "conduction_edge": {"shift_eV": 0.079, "weight_kept_percent": 94, "on_the_dopant_percent": 0.5, "split_between": [{"shift_eV": 0.072, "weight_percent": 84}, {"shift_eV": 0.137, "weight_percent": 10}]}, "valence_edge": {"shift_eV": 0.243, "weight_kept_percent": 83, "on_the_dopant_percent": 1.5, "split_between": [{"shift_eV": -1.081, "weight_percent": 14}, {"shift_eV": 0.243, "weight_percent": 83}]}, "free_holes": {"with_the_dopant": {"fermi_level_below_the_valence_edge_eV": 0.358, "fermi_level_below_the_conduction_edge_eV": 1.768, "optical_mass_in_electron_masses": 0.353, "unscreened_plasma_energy_eV": 2.11}, "undoped_in_a_uniform_background": {"gap_change_eV": 0.02, "fermi_level_below_the_valence_edge_eV": 0.44, "optical_mass_in_electron_masses": 0.308, "unscreened_plasma_energy_eV": 2.26}, "undoped_with_rigid_bands": {"fermi_level_below_the_valence_edge_eV": 0.44, "optical_mass_in_electron_masses": 0.307, "unscreened_plasma_energy_eV": 2.26, "states_at_the_fermi_level_per_eV_cm3": 4.2e+21}}, "band_at_the_fermi_surface": {"slope_over_the_undoped_band's": 0.87, "at_each_pair_of_k_points": [0.87, 0.87, 0.87, 0.87], "with_only_the_seven_nearest_put_down_to_the_array": 0.79, "with_the_array's_own_slowing": 0.76, "weight_kept_percent": 68, "on_the_dopant_percent": 2.3, "mostly_in_its_shell": "p", "on_the_replaced_atom_when_undoped_percent": 1.3}, "scattering_potential_for_holes_eV_ang3": 130.0, "notes": ["The mass with the dopant is rough, and may change much with the cell, since the band keeps only 68% of its weight at the sampled k-points."]}, "LAK, a meta-GGA made for gaps and bonding": {"k_mesh": "6×6×6, shifted off Γ", "spin": "It was run without spin.", "outcome": "Each dopant gives 1 free hole to the host's valence band, or 1.1×10²¹ cm⁻³.", "undoped_gap_eV": 1.714, "gap_change_eV": -0.203, "conduction_edge": {"shift_eV": 0.069, "weight_kept_percent": 95, "on_the_dopant_percent": 0.6, "split_between": [{"shift_eV": 0.064, "weight_percent": 87}, {"shift_eV": 0.124, "weight_percent": 8}]}, "valence_edge": {"shift_eV": 0.271, "weight_kept_percent": 79, "on_the_dopant_percent": 2.0, "split_between": [{"shift_eV": -0.901, "weight_percent": 18}, {"shift_eV": 0.271, "weight_percent": 79}]}, "free_holes": {"with_the_dopant": {"fermi_level_below_the_valence_edge_eV": 0.298, "fermi_level_below_the_conduction_edge_eV": 1.809, "optical_mass_in_electron_masses": 0.412, "unscreened_plasma_energy_eV": 1.96}, "undoped_in_a_uniform_background": {"gap_change_eV": 0.018, "fermi_level_below_the_valence_edge_eV": 0.385, "optical_mass_in_electron_masses": 0.353, "unscreened_plasma_energy_eV": 2.11}, "undoped_with_rigid_bands": {"fermi_level_below_the_valence_edge_eV": 0.386, "optical_mass_in_electron_masses": 0.352, "unscreened_plasma_energy_eV": 2.11, "states_at_the_fermi_level_per_eV_cm3": 4.8e+21}}, "band_at_the_fermi_surface": {"slope_over_the_undoped_band's": 0.86, "at_each_pair_of_k_points": [0.86, 0.86, 0.85, 0.85], "with_only_the_seven_nearest_put_down_to_the_array": 0.75, "with_the_array's_own_slowing": 0.7, "weight_kept_percent": 61, "on_the_dopant_percent": 3.1, "mostly_in_its_shell": "p", "on_the_replaced_atom_when_undoped_percent": 1.4}, "notes": ["The mass with the dopant is rough, and may change much with the cell, since the band keeps only 61% of its weight at the sampled k-points."]}, "agreement": "The methods agree on the number of free carriers. At the undoped lattice the gap narrows in HSE06, r²SCAN, TASK and LAK. Against the rigid bands', the optical mass rises in HSE06, r²SCAN, TASK and LAK."}, "run_times": ["PBEsol relaxation of a doped cell in VASP, 6 runs (64 atoms): 163 to 440 s each on 8 vCPUs (AMD EPYC, Intel Xeon).", "r²SCAN relaxation of a doped cell in VASP (64 atoms): 168 s on 16 vCPUs (AMD EPYC).", "r²SCAN relaxation of a doped cell in VASP (64 atoms): 902 s on 32 vCPUs (AMD EPYC).", "r²SCAN bands of the doped cell in VASP (64 atoms): 434 s on 16 vCPUs (AMD EPYC).", "r²SCAN stress of the doped cell in VASP (64 atoms): 519 s on 8 vCPUs (AMD EPYC).", "r²SCAN stress of the undoped cell in VASP (64 atoms): 538 s on 8 vCPUs (AMD EPYC).", "r²SCAN bands of the undoped cell in VASP (64 atoms): 411 s on 16 vCPUs (AMD EPYC).", "r²SCAN bands of the undoped cell with carriers in a uniform background in VASP (64 atoms): 583 s on 16 vCPUs (Intel Xeon).", "TASK bands of the doped cell in VASP (64 atoms): 456 s on 16 vCPUs (AMD EPYC).", "TASK bands of the undoped cell in VASP (64 atoms): 309 s on 16 vCPUs (AMD EPYC).", "TASK bands of the undoped cell with carriers in a uniform background in VASP (64 atoms): 250 s on 16 vCPUs (AMD EPYC).", "LAK bands of the doped cell in VASP (64 atoms): 432 s on 16 vCPUs (Intel Xeon).", "LAK bands of the undoped cell in VASP (64 atoms): 286 s on 16 vCPUs (AMD EPYC).", "LAK bands of the undoped cell with carriers in a uniform background in VASP (64 atoms): 563 s on 16 vCPUs (AMD EPYC).", "HSE06 bands of the doped cell in VASP (64 atoms): 952 s on 32 vCPUs (Intel Xeon).", "HSE06 bands of the undoped cell in VASP (64 atoms): 658 s on 32 vCPUs (AMD EPYC).", "HSE06 bands of the undoped cell with carriers in a uniform background in VASP (64 atoms): 806 s on 32 vCPUs (AMD EPYC)."]}